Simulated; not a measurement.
{"formula": "Ti2NiAl", "space_group": "I4/mmm", "property": "magnetic ground state among collinear orders", "method": {"name": "r²SCAN", "program": "dft", "known_error": "On metals with no moment on V to Ni or in an f shell in our tests, it told rightly whether a magnet has a net moment or is an antiferromagnet in 4 of 7, gave moments to 7 of 18 that have no magnetic order, and made weak magnets' moments several times too large. Its competing phases and elements may have used any of our builds. Put on one zero, their energies agreed within 0.13 meV per atom in nine of ten, but about one magnetic run in fifty ended in another state."}, "notes": ["The moments are spins alone, and a site's is that within a sphere whose radius is about 0.4 of its atom's shortest bond.", "A label such as Ti1 counts that element's sites, in the structure's order.", "r²SCAN can give a metal moments that are too large, or that the real one lacks, and can choose the wrong order."], "caution": "Some of these results are doubtful; see the notes after them.", "structure": {"cell": {"a": 4.165, "c": 13.441}, "sites": [["Ti", "4c", 0, 0.5, 0], ["Ti", "4e", 0, 0, 0.1396], ["Ni", "4d", 0, 0.5, 0.25], ["Al", "4e", 0, 0, 0.3548]], "relaxed_in": "r²SCAN", "starting_structure": "a calculated one from the Alexandria database"}, "values": {"magnetic_order": "antiferromagnetic", "kind_of_order_is_decided_in_this_method": true, "net_moment_μB_per_formula_unit": 0.0, "site_moments_μB": {"Ti1": [0.66, -0.66]}, "list_of_orders": [{"order": "the ground state's order (spins opposed in all of the Ti1–Ti1 pairs at 2.94 Å and all at 6.74 Å)", "energy_meV_per_magnetic_atom": -21}, {"order": "spins opposed in all of the Ti1–Ti1 pairs at 2.94 Å and none at 6.74 Å", "energy_meV_per_magnetic_atom": -18.8}, {"order": "spins opposed in half of the Ti1–Ti1 pairs at 2.94 Å and all at 6.74 Å", "energy_meV_per_magnetic_atom": -1.6}, {"order": "parallel spins (0.5 μB on Ti)", "energy_meV_per_magnetic_atom": 0}]}, "ground_state": {"method": "r²SCAN", "program": "dft", "energy_above_hull_meV_per_atom": 24}, "notes_on_the_results": {"notes": ["By their coarse meshes of k-points, the list's energies can be several meV off.", "Spins are opposed in all of the Ti1–Ti1 pairs at 2.95 Å and in none at 4.17 Å. The spins form alternating (101) layers, 2.0 Å apart.", "This is the lowest state found from 13 collinear starts. The list's distances and energies, per magnetic atom, are from rougher runs with fewer k-points, on the structure relaxed from parallel spins. With the two compared states relaxed and with the full k-points, this state lies 22 meV per magnetic atom below parallel spins. The list leaves out further states, from +1.6 up. The atoms that count as magnetic here are half of the Ti."]}}